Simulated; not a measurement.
{"formula": "Rb4H2IBr", "space_group": "P2/m", "property": "orbital make-up of the electronic states", "method": {"name": "r²SCAN+rVV10, with Löwdin's projections of the states", "program": "our DFT code", "known_error": "In our tests on 61 crystals, our DFT code and VASP agreed within 0.05 eV on a centre and 1 point on a share nine times in ten, but another choice of orbitals often changes a share by 10 to 60% of itself, and typically moves a centre by 0.1 eV, or by 0.3 for an early metal's d and 0.7 for a metal's p."}, "notes": ["Our DFT code projects the states on free atoms' orbitals, made orthogonal by Löwdin's method, and our own script averages over energy, so counts and shares are approximate.", "A shell's centre is the mean energy of the middle 80% of its filled states, over all its element's atoms, and its marks are the means around their 10% and 90% points. Its count includes its share of the bonds, so a formally empty shell has one too.", "Energies are from the valence-band top, and states are counted down to −12 eV, or −17 for Rb 4p, I 5p and Br 4p. A shell may have gaps between its marks, so its centre is a mean and needn't be a level. Weight in a distant band can pull a mark far out, and the centre too.", "The shares of the highest filled and the lowest empty state are means over any states that are degenerate with them. Those within 0.3 eV can differ, since a flatter band nearby can outweigh that state.", "These states are calculated without spin–orbit coupling, which would split Br 4p, I 5p and Rb 4p.", "The remaining notes are on the crystal's structure and ground state.", "The gap in r²SCAN+rVV10 is typically 20 to 30% too narrow, by our tests."], "caution": "Some of these results are doubtful; see the notes after them.", "values": {"filled_shells": {"Rb 4p": {"electrons_per_atom": 6.0, "centre_eV": -10.4, "lower_mark_eV": -10.6, "upper_mark_eV": -10.3}, "H 1s": {"electrons_per_atom": 1.6, "centre_eV": -0.22, "lower_mark_eV": -0.5, "upper_mark_eV": 0.0}, "I 5p": {"electrons_per_atom": 5.7, "centre_eV": -1.5, "lower_mark_eV": -2.0, "upper_mark_eV": -1.1}, "Br 4p": {"electrons_per_atom": 5.8, "centre_eV": -1.92, "lower_mark_eV": -2.1, "upper_mark_eV": -1.4}}, "shares_within_0.3_eV_of_the_valence_band_top_percent": {"H 1s": 83, "I 5p": 2, "Br 4p": 1, "the rest": 14}, "shares_within_0.3_eV_of_the_conduction_band_bottom_percent": {"H 1s": 1, "I 5p": 1, "the rest": 98}, "shares_of_the_highest_filled_state_percent": {"H 1s": 88, "I 5p": 1, "Br 4p": 1, "the rest": 10}, "shares_of_the_lowest_empty_state_percent": {"the rest": 100}}, "structure": {"cell": {"a": 7.996, "b": 4.617, "c": 8.12, "beta": 109.19}, "sites": [["Rb", "2m", 0.2747, 0, 0.7949], ["Rb", "2n", 0.2473, 0.5, 0.2129], ["H", "1a", 0, 0, 0], ["H", "1e", 0.5, 0.5, 0], ["I", "1f", 0, 0.5, 0.5], ["Br", "1g", 0.5, 0, 0.5]], "relaxed_in": "r²SCAN+rVV10", "starting_structure": "a calculated one from the Alexandria database"}, "ground_state": {"method": "r²SCAN+rVV10", "program": "our DFT code", "energy_above_hull_meV_per_atom": 40, "magnetic_order": "none"}, "notes_on_the_results": {"notes": ["The highest energy at which Rb 4p holds most of the states is −10.09 eV, and the next band begins 7.80 eV above that.", "The rest of the states lies in shells that aren't named, such as most elements' outer s, or in no orbital, as between the atoms. At the conduction-band bottom it is so large that the named shells are a poor description. Most metals' empty p shells aren't projected on, so their neighbours' counts and shares take in part of that weight."]}, "run_times": {"this_property": ["Our DFT code, r²SCAN+rVV10 single point with density of states (8 atoms, 96 k-points, 768-point k-mesh for the density of states): 46 s on 16 vCPUs (Intel Xeon)."]}}